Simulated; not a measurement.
{"series": "Ions by the loss of CO from M(MeCp)(CO), in the gas", "what_changes": "the central atom, M", "about": "These values are gathered from the members' own records, and the series may have further members that aren't given here. A pair of members is compared in the methods that have both. The methods disagree on it if two put it in opposite orders, each by more than any stated margin, and it's otherwise too close to tell if one is within that margin. Signs are counted likewise. A percentage is null where the mean size is within the margin. Agreement between methods doesn't show that they're right.", "quantities": [{"quantity": "the threshold at 0 K of dissociative ionisation, in eV", "methods_and_checks": ["A threshold is the least energy that an electron has to bring for the parts at rest, with no barrier or resonance calculated, and a negative one means that the step gives out energy. Single points in PySCF, in a triple-zeta basis with diffuse functions (quadruple zeta for CCSD(T)), on ωB97X-D3(BJ) structures, with a shared spin–orbit shift and, unless the value is vertical, zero-point energy. A member may never have been made. Each ion has the lowest form that any start reached. Other isomers weren't searched for, and may lie lower. The check that follows covers only the members that are marked as within it. On 16 measured thresholds of dissociative ionisation (of halomethanes, three hydrides and three carbonyls), ωB97M-V is off by a mean of 0.25 eV (2.1%), which passes the limit of 3% that was set beforehand, as do its trends."], "members": [{"member": "e⁻ + Mo(MeCp)(CO) → Mo(MeCp)⁺ + CO + 2 e⁻", "note": "The sextet of Mo(MeCp)(CO) lies too close to its doublet to be sure of its spin. In the reference determinant of B2GP-PLYP-D3(BJ), Mo(MeCp)(CO) is a mixture of spins (⟨S²⟩ is 0.92, against 0.75 for a pure doublet), which makes B2GP-PLYP-D3(BJ) less sure.", "ωB97M-V": 7.68, "PBE0-D3(BJ)": 8.0, "r²SCAN-D4": 8.17, "B2GP-PLYP-D3(BJ)": 8.03, "CCSD(T)": 7.94}, {"member": "e⁻ + Mn(MeCp)(CO) → Mn(MeCp)⁺ + CO + 2 e⁻", "note": "In the reference determinant of CCSD(T), Mn(MeCp)(CO) is a mixture of spins (⟨S²⟩ is 6.59, against 6.00 for a pure quintet), which makes CCSD(T) and B2GP-PLYP-D3(BJ) less sure.", "ωB97M-V": 7.18, "PBE0-D3(BJ)": 7.42, "r²SCAN-D4": 7.84, "B2GP-PLYP-D3(BJ)": 6.97, "CCSD(T)": 7.19}, {"member": "e⁻ + Co(MeCp)(CO) → Co(MeCp)⁺ + CO + 2 e⁻", "note": "In the reference determinant of B2GP-PLYP-D3(BJ), Co(MeCp)(CO) is a mixture of spins (⟨S²⟩ is 2.17, against 2.00 for a pure triplet), which makes B2GP-PLYP-D3(BJ) less sure.", "ωB97M-V": 8.37, "PBE0-D3(BJ)": 8.61, "r²SCAN-D4": 9.17, "B2GP-PLYP-D3(BJ)": 9.02}, {"member": "e⁻ + Rh(MeCp)(CO) → Rh(MeCp)⁺ + CO + 2 e⁻", "note": "The triplet of Rh(MeCp)(CO) lies too close to its singlet to be sure of its spin.", "ωB97M-V": 8.09, "PBE0-D3(BJ)": 8.38, "r²SCAN-D4": 8.61, "B2GP-PLYP-D3(BJ)": 8.58}, {"member": "e⁻ + Ir(MeCp)(CO) → Ir(MeCp)⁺ + CO + 2 e⁻", "note": "The singlet of Ir(MeCp)(CO) lies too close to its triplet to be sure of its spin.", "ωB97M-V": 9.0, "PBE0-D3(BJ)": 9.39, "r²SCAN-D4": 9.73, "B2GP-PLYP-D3(BJ)": 9.28}], "agreement": {"margin": 0.05, "all methods": {"on_each_member's_sign": {"agree": 5, "disagree": 0}, "on_each_pair's_order": {"agree": 10, "disagree": 0}}, "PBE0-D3(BJ) against ωB97M-V": {"on_each_member's_sign": {"agree": 5, "disagree": 0}, "on_each_pair's_order": {"agree": 10, "disagree": 0}, "mean_difference": 0.296, "mean_absolute_difference_as_percent_of_the_mean_size": 3.7, "mean_absolute_difference_in_changes_between_members_as_percent_of_their_mean_size": 8.8}, "r²SCAN-D4 against ωB97M-V": {"on_each_member's_sign": {"agree": 5, "disagree": 0}, "on_each_pair's_order": {"agree": 10, "disagree": 0}, "mean_difference": 0.64, "mean_absolute_difference_as_percent_of_the_mean_size": 7.9, "mean_absolute_difference_in_changes_between_members_as_percent_of_their_mean_size": 19.2}, "B2GP-PLYP-D3(BJ) against ωB97M-V": {"on_each_member's_sign": {"agree": 5, "disagree": 0}, "on_each_pair's_order": {"agree": 10, "disagree": 0}, "mean_difference": 0.312, "mean_absolute_difference_as_percent_of_the_mean_size": 4.9, "mean_absolute_difference_in_changes_between_members_as_percent_of_their_mean_size": 44.6}, "CCSD(T) against ωB97M-V": {"on_each_member's_sign": {"agree": 2, "disagree": 0}, "on_each_pair's_order": {"agree": 1, "disagree": 0}, "mean_difference": 0.135, "mean_absolute_difference_as_percent_of_the_mean_size": 1.8, "mean_absolute_difference_in_changes_between_members_as_percent_of_their_mean_size": 50.0}}}, {"quantity": "the threshold at 0 K of dissociative attachment, with the electron on what remains, in eV", "methods_and_checks": ["A threshold is the least energy that an electron has to bring for the parts at rest, with no barrier or resonance calculated, and a negative one means that the step gives out energy. Single points in PySCF, in a triple-zeta basis with diffuse functions (quadruple zeta for CCSD(T)), on ωB97X-D3(BJ) structures, with a shared spin–orbit shift and, unless the value is vertical, zero-point energy. A member may never have been made. Each ion has the lowest form that any start reached. Other isomers weren't searched for, and may lie lower. Thresholds of attachment aren't checked against measurements."], "members": [{"member": "e⁻ + Mo(MeCp)(CO) → Mo(MeCp)⁻ + CO", "note": "CCSD(T) is unsure, since its triples move it by 0.67 eV for this value. The sextet of Mo(MeCp)(CO) lies too close to its doublet to be sure of its spin. Its own record has more doubts.", "ωB97M-V": 1.19, "PBE0-D3(BJ)": 1.48, "r²SCAN-D4": 1.42, "B2GP-PLYP-D3(BJ)": 1.69, "CCSD(T)": 1.26}, {"member": "e⁻ + Mn(MeCp)(CO) → Mn(MeCp)⁻ + CO", "note": "In the reference determinant of CCSD(T), Mn(MeCp)(CO) is a mixture of spins (⟨S²⟩ is 6.59, against 6.00 for a pure quintet), which makes CCSD(T) and B2GP-PLYP-D3(BJ) less sure.", "ωB97M-V": -0.08, "PBE0-D3(BJ)": 0.3, "r²SCAN-D4": 0.8, "B2GP-PLYP-D3(BJ)": -0.42, "CCSD(T)": -0.15}, {"member": "e⁻ + Co(MeCp)(CO) → Co(MeCp)⁻ + CO", "note": "In the reference determinant of B2GP-PLYP-D3(BJ), Co(MeCp)(CO) is a mixture of spins (⟨S²⟩ is 2.17, against 2.00 for a pure triplet), which makes B2GP-PLYP-D3(BJ) less sure.", "ωB97M-V": 1.18, "PBE0-D3(BJ)": 1.39, "r²SCAN-D4": 1.69, "B2GP-PLYP-D3(BJ)": 1.38}, {"member": "e⁻ + Rh(MeCp)(CO) → Rh(MeCp)⁻ + CO", "note": "The triplet of Rh(MeCp)(CO) lies too close to its singlet to be sure of its spin.", "ωB97M-V": 1.28, "PBE0-D3(BJ)": 1.5, "r²SCAN-D4": 1.66, "B2GP-PLYP-D3(BJ)": 1.8}, {"member": "e⁻ + Ir(MeCp)(CO) → Ir(MeCp)⁻ + CO", "note": "The singlet of Ir(MeCp)(CO) lies too close to its triplet to be sure of its spin.", "ωB97M-V": 1.75, "PBE0-D3(BJ)": 2.1, "r²SCAN-D4": 2.18, "B2GP-PLYP-D3(BJ)": 2.04}], "agreement": {"margin": 0.05, "all methods": {"on_each_member's_sign": {"agree": 4, "disagree": 1}, "on_each_pair's_order": {"agree": 7, "disagree": 1, "too_close_to_tell": 2}}, "PBE0-D3(BJ) against ωB97M-V": {"on_each_member's_sign": {"agree": 4, "disagree": 1}, "on_each_pair's_order": {"agree": 8, "disagree": 0, "too_close_to_tell": 2}, "mean_difference": 0.29, "mean_absolute_difference_as_percent_of_the_mean_size": 26.5, "mean_absolute_difference_in_changes_between_members_as_percent_of_their_mean_size": 12.5}, "r²SCAN-D4 against ωB97M-V": {"on_each_member's_sign": {"agree": 4, "disagree": 1}, "on_each_pair's_order": {"agree": 8, "disagree": 0, "too_close_to_tell": 2}, "mean_difference": 0.486, "mean_absolute_difference_as_percent_of_the_mean_size": 44.3, "mean_absolute_difference_in_changes_between_members_as_percent_of_their_mean_size": 38.0}, "B2GP-PLYP-D3(BJ) against ωB97M-V": {"on_each_member's_sign": {"agree": 5, "disagree": 0}, "on_each_pair's_order": {"agree": 9, "disagree": 0, "too_close_to_tell": 1}, "mean_difference": 0.234, "mean_absolute_difference_as_percent_of_the_mean_size": 33.8, "mean_absolute_difference_in_changes_between_members_as_percent_of_their_mean_size": 53.7}, "CCSD(T) against ωB97M-V": {"on_each_member's_sign": {"agree": 2, "disagree": 0}, "on_each_pair's_order": {"agree": 1, "disagree": 0}, "mean_difference": 0.0, "mean_absolute_difference_as_percent_of_the_mean_size": 11.0, "mean_absolute_difference_in_changes_between_members_as_percent_of_their_mean_size": 11.0}}}]}